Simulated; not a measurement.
{"what": "The passage of one Sc atom through monolayer 1H-TaS₂ with one Ta vacancy.", "series": ["Metals through monolayer 1H-TaS₂ with one Ta vacancy (the metal changes)", "Sc through openings in monolayer 1H-TaS₂ (the opening changes)", "Sc through sheets with one metal vacancy (the sheet changes)"], "method": "Plane-wave PAW DFT in our DFT code, with a smooth cutoff about 330 eV, Gaussian smearing of 0.1 eV, a dipole correction and a search for lower electronic states at each minimum and top. Structures, and every value that names no other method, are from rev-vdW-DF2 on a shifted 2×2 k-mesh, at its own lattice constant. The values of r²SCAN+rVV10, RPBE are single points at those structures, and not their own minima or saddles. RPBE has no dispersion. In our tests r²SCAN+rVV10 made cells of this sheet magnetic with no guest, which is probably false and makes that method's values noisy. Each value under energies includes the change that rev-vdW-DF2 gave on a shifted 4×4 k-mesh. The periodic cell is neutral, with one guest, and the sheet free-standing, with no substrate, metal film or field. Energies are static, with no zero-point or thermal terms, and with collinear spin and no spin–orbit coupling.", "search": "The learned potential PET-MAD-S 1.6 proposed the structures: it dropped the atom on up to ten spots of each face (or of one, where they're alike) and put it at 16 random places in the sheet, all within 2.5 Å of the defect's middle. The minima and tops given here were then relaxed in rev-vdW-DF2, with every atom free and the cell fixed, the tops by a climbing elastic band. The atom was also dropped into the widest channel in rev-vdW-DF2 itself. The path is the lowest over all those hops, which may be joined through copies by symmetry. Hops that looked far lower than the highest weren't climbed. No path was tried on which the atom stays behind in place of one of the sheet's, so a lower route may exist.", "lab_check": "The barriers are unchecked, as we found no measured one for a metal's passage through a known opening. Against related measurements, mostly on supported sheets or bulk crystals, r²SCAN+rVV10 missed two of our marks. Taking a top under the free atom's energy plus 0.3 eV as passable, it gave 4 of 5 reported outcomes (3 of them inferred with DFT's help), but not the only one that was blocked, Au at bilayer silica. For K on graphene it gave a binding 46% (0.46 eV) stronger, and a height just over 7% lower, than those on graphite, against marks of 25% and 7%. It met our marks on 6 bond lengths in graphene's holes (1.2% off on average; 4 are EXAFS fits of N-doped carbon powders) and on adatoms' sites and magnetism (5 of 6 right, but not Co's site).", "known_errors": "The search can miss a lower path or minimum. A second one, with other random starts and twice the effort, moved 5 of 58 random cases' barriers by over 0.1 eV: one down by 0.4 eV (53%), and four up by 8 to 14%. Another learned potential led DFT to a barrier over 0.1 eV lower in 2 of 27 (by 4 to 5%), and to such a deeper minimum in 1 of 28 (by 7% of its binding). Cells about twice as large moved 10 barriers by 0.05 eV on average (1.5% of their mean, but 45% of the smallest), and their binding energies by up to 7%, though the cases that depend most on the k-mesh weren't among them. In 4 cases VASP, on the same structures, differed by up to 0.02 eV in the barrier (at most 8%) and up to 0.13 eV in the binding energy (29% of that one).", "definitions": "A minimum counts if the guest has pulled none of the sheet's atoms from its place and lies within 3.3 Å of the defect's axis, or else only where no other was found. A landing is the lowest such one that an atom dropped from that side relaxed into, which can lie within the sheet, or at which the proposed paths stopped at over 2.1 Å from the middle on that side, if the way from there has the same top. A barrier is the path's top over that landing, so it leaves out the energy to get away again afterwards. The binding energy is the free atom's and the empty sheet's, less that of the deepest minimum that counts, which needn't lie on the path. A height is over the sheet's middle plane, as that lies about the atom. The solid metal is hcp Sc.", "empty_sheet": {"cell": "S32Ta15", "unstrained_lattice_constant_A": 3.325, "faces_are_alike": true, "widest_straight_channel_radius_to_the_nuclei_A": 1.86, "cell_moment_muB": {"rev-vdW-DF2": 0.0, "r²SCAN+rVV10": 0.96, "RPBE": 0.0}, "work_function_of_the_upper_face_eV": 5.86, "about": "This is the lowest form that was found from starts near the plain cut. One whose atoms have hopped to other sites could be lower.", "largest_move_as_the_opening_relaxed_A": 0.86}, "free_atom_moment_muB": {"rev-vdW-DF2": 1.0, "r²SCAN+rVV10": 1.0, "RPBE": 1.0}, "outcome": "From above the atom relaxes as far as it does from below, so no barrier was found on the way in. What holds it back is the depth of its minimum. Another drop stopped further out, at a height of 2.7 Å and 2.8 eV higher in rev-vdW-DF2, and the hop in from there wasn't climbed. In rev-vdW-DF2 the opening holds the atom 3.6 eV more tightly than the perfect sheet does, so getting away costs more than passing.", "energies": {"barrier_from_above_eV": {"rev-vdW-DF2": 0.0}, "binding_energy_eV": {"rev-vdW-DF2": 9.99, "r²SCAN+rVV10": 10.59, "RPBE": 9.32}, "deepest_minimum_over_the_solid_metal_eV": {"rev-vdW-DF2": -5.87}, "deepest_minimum_over_an_adatom_on_the_perfect_sheet_eV": {"rev-vdW-DF2": -3.58, "r²SCAN+rVV10": -4.32, "RPBE": -3.65}}, "agreement": {"binding_energy": "The 3 functionals span 1.27 eV (13% of rev-vdW-DF2's value), and agree on the sign."}, "landing_from_above": {"height_A": 0.0, "nearest_neighbours_A": {"S": [2.55, 2.55, 2.55, 2.55, 2.55, 2.55], "Ta": [3.38, 3.38, 3.38, 3.39, 3.39, 3.39]}, "guest_hirshfeld_moment_muB": 0.0, "guest_bader_charge_e": 1.67, "sheet_bonds_opened": ["S–S from 2.12 to 3.14 Å", "S–S from 2.13 to 3.13 Å"], "largest_move_of_a_sheet_atom_A": 0.9, "cell_moment_muB": {"rev-vdW-DF2": 0.0, "r²SCAN+rVV10": 1.9, "RPBE": 0.0}, "work_function_of_the_upper_face_eV": 6.14}, "structures": {"about": "Cartesian positions in Å, from rev-vdW-DF2, of the guest and of 24 of the sheet's atoms about its way.", "cell": [[13.302, 0.0, 0.0], [-6.651, 11.52, 0.0], [0.0, 0.0, 17.0]], "empty": ["S 1.64 -0.95 1.35", "S 1.39 -0.86 -0.76", "Ta -1.85 3.03 -0.14", "S -0.05 1.65 0.78", "S 0.00 1.89 -1.33", "S -1.63 4.79 1.53", "Ta 1.71 -3.12 0.14", "S 3.33 -3.81 -1.53", "Ta 3.54 0.04 0.10", "S 4.96 -0.98 -1.55", "Ta 1.81 3.04 -0.10", "S 3.31 1.97 1.58", "S 3.36 1.88 -1.58", "S 1.63 4.79 1.55", "S -4.95 -0.94 1.52", "S -3.30 -3.82 -1.52", "Ta -3.27 -0.07 -0.10", "S -1.78 -1.04 1.64", "S -1.80 -1.02 -1.65", "S -3.28 1.90 1.48", "S -3.36 1.91 -1.67", "Ta -1.69 -2.81 0.10", "S -0.03 -3.86 1.66", "S 0.01 -3.79 -1.48"], "landing_from_above": ["Sc 0.00 0.01 0.00", "S 1.74 -1.01 1.57", "S 1.74 -1.00 -1.57", "Ta -1.67 2.94 0.00", "S 0.00 2.02 1.57", "S 0.00 2.02 -1.57", "S -1.67 4.83 1.58", "Ta 1.74 -2.90 0.00", "S 3.37 -3.86 -1.57", "Ta 3.39 -0.04 0.00", "S 5.01 -0.96 -1.60", "Ta 1.68 2.94 0.00", "S 3.31 1.91 1.54", "S 3.31 1.91 -1.54", "S 1.66 4.83 1.57", "S -5.01 -0.95 1.60", "S -3.37 -3.86 -1.56", "Ta -3.39 -0.04 0.00", "S -1.74 -1.01 1.57", "S -1.74 -1.01 -1.57", "S -3.32 1.91 1.53", "S -3.32 1.91 -1.53", "Ta -1.72 -2.91 0.00", "S 0.01 -3.83 1.53", "S 0.01 -3.83 -1.53"]}, "run_times": ["relaxation with rev-vdW-DF2 in our DFT code (3 atoms): 9 s on 8 vCPUs (AMD EPYC).", "starting structures, relaxed by the learned potential PET-MAD-S 1.6 (47 atoms): 48 s on 4 vCPUs (AMD EPYC).", "rev-vdW-DF2 relaxations in our DFT code, with searches for lower electronic states, 25 runs (47 to 48 atoms): 83 to 1,107 s each on 16 vCPUs (AMD EPYC, Intel Xeon).", "a search for resting places and paths, by the learned potential PET-MAD-S 1.6 (48 atoms): 86 s on 8 vCPUs (AMD EPYC).", "single points in our DFT code, with searches for lower electronic states, by rev-vdW-DF2, r²SCAN+rVV10, RPBE, 3 runs (1 to 48 atoms): 42 to 1,775 s each on 16 vCPUs (AMD EPYC, Intel Xeon).", "rev-vdW-DF2 relaxation of the solid metal in our DFT code (2 atoms): 21 s on 8 vCPUs (AMD EPYC)."]}